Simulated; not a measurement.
{"formula": "Cr3Mn5", "space_group": "Cmmm", "property": "magnetic ground state among collinear orders", "method": {"name": "r²SCAN", "program": "dft", "known_error": "On metals of V to Ni other than oxides and halides in our tests, it told rightly whether a magnet has a net moment or is an antiferromagnet in 82 of 96, made strong magnets' net moments 14% too large on average, and gave moments to 13 of 22 that have no magnetic order. Its competing phases and elements may have used any of our builds. Put on one zero, their energies agreed within 0.13 meV per atom in nine of ten, but about one magnetic run in fifty ended in another state."}, "notes": ["The moments are spins alone, and a site's is that within a sphere whose radius is about 0.4 of its atom's shortest bond.", "A label such as Cr1 counts that element's sites, in the structure's order.", "The polarisation is averaged over about 0.1 eV.", "Moments that are too large can reverse the polarisation's sign, as they do in iron.", "r²SCAN puts the magnetic metals Cr, Fe and Co too low in energy beside many of their compounds, so one that has been made can seem unstable, most of all where that element is among its competing phases.", "In our tests r²SCAN made most magnetic metals' net moments too large, a few by over half. A weak moment can be several times too large, and even a large one may not be real.", "r²SCAN's large moments on Cr or Mn made several metals' volumes over 5% too large in our tests."], "caution": "Some of these results are doubtful; see the notes after them.", "values": {"magnetic_order": "ferrimagnetic", "kind_of_order_is_decided_in_this_method": false, "net_moment_μB_per_formula_unit": 1.35, "magnetisation_T": 0.14, "site_moments_μB": {"Cr1": -3.07, "Cr2": -3.06, "Mn1": -3.78, "Mn2": 3.71, "Mn3": 3.7}, "spin_polarisation_at_fermi_level_percent": 22, "list_of_orders": [{"order": "the ground state's order (spins opposed in all of the Cr2–Mn3 pairs at 2.64 Å, all of the Mn1–Mn3 pairs at 2.65 Å, all of the Cr2–Mn2 pairs at 2.65 Å and all of the Cr1–Mn2 pairs at 2.65 Å)", "energy_meV_per_magnetic_atom": -735}, {"order": "Cr opposed to Mn (spins opposed in all of the Cr2–Mn3 pairs at 2.64 Å, none of the Mn1–Mn3 pairs at 2.65 Å, all of the Cr2–Mn2 pairs at 2.65 Å and all of the Cr1–Mn2 pairs at 2.65 Å)", "energy_meV_per_magnetic_atom": -682}, {"order": "spins opposed in all of the Cr2–Mn3 pairs at 2.64 Å, none of the Mn1–Mn3 pairs at 2.65 Å, all of the Cr2–Mn2 pairs at 2.65 Å and none of the Cr1–Mn2 pairs at 2.65 Å", "energy_meV_per_magnetic_atom": -547}, {"order": "parallel spins", "energy_meV_per_magnetic_atom": 0}]}, "structure": {"cell": {"a": 6.038, "b": 8.736, "c": 4.364}, "sites": [["Cr", "2a", 0, 0, 0], ["Cr", "4j", 0, 0.2471, 0.5], ["Mn", "2b", 0.5, 0, 0], ["Mn", "4e", 0.25, 0.25, 0], ["Mn", "4h", 0.2511, 0, 0.5]], "relaxed_in": "r²SCAN", "starting_structure": "a calculated one from the Alexandria database"}, "ground_state": {"method": "r²SCAN", "program": "dft", "energy_above_hull_meV_per_atom": 17}, "notes_on_the_results": {"notes": ["By their coarse meshes of k-points, the list's energies can be several meV off.", "The magnetic order is undecided, since the lowest states are too close to rank with confidence. One of them has a net moment of 5.0 μB per formula unit, and the values are for another. Spins are opposed in all of the Cr2–Mn3 pairs at 2.64 Å and in all of the Mn1–Mn3 pairs at 2.65 Å.", "This is the lowest state found from 77 collinear starts. The list's distances and energies, per Cr or Mn atom, are from rougher runs with fewer k-points, on one structure close to the final one. With the two compared states relaxed and with the full k-points, this state lies 0.9 meV per Cr or Mn atom below the state that parallel spins led to. Some spins of a parallel start turned over by themselves, so there is no relaxed parallel state to compare with. The list leaves out further states, from −532 up."]}}